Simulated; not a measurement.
{"formula": "C10H13BrO4S", "space_group": "P-1", "property": "band gap", "method": {"name": "HSE06, without phonons or spin–orbit coupling, but for the values that name the coupling", "program": "dft", "known_error": "In our tests on crystals of molecules or rare-gas atoms, HSE06's gap was 2 to 4.6 eV narrower than our G₀W₀'s and 3.8 narrower than one measured band gap, though 0.3 above one edge of absorption."}, "notes": ["HSE06's band edges were sought on its k-mesh, at points where the ground state's bands lie at or near their edges, and where its own levels pointed to a narrower gap. So a place that symmetry doesn't fix is usually taken from those bands, and is only rough.", "Coordinates of k are in the reciprocal axes of the conventional cell."], "values": {"band_gap_eV": 4.9, "gap_type": "direct", "valence_top_at": "near k = (0.26, −0.05, 0.13)", "conduction_bottom_at": "near k = (0.26, −0.05, 0.13)", "least_direct_gap_eV": 4.9, "band_gap_with_spin_orbit_eV": 4.9}, "structure": {"cell": {"a": 6.123, "b": 9.115, "c": 10.342, "alpha": 92.66, "beta": 94.6, "gamma": 102.33}, "sites": [["C", "2i", 0.0157, 0.2019, 0.3138], ["C", "2i", 0.0256, 0.2445, 0.0795], ["C", "2i", 0.0906, 0.7605, 0.0561], ["C", "2i", 0.132, 0.7977, 0.8151], ["C", "2i", 0.2911, 0.7872, 0.5487], ["C", "2i", 0.2814, 0.6837, 0.058], ["C", "2i", 0.3271, 0.8414, 0.4147], ["C", "2i", 0.3199, 0.7086, 0.8202], ["C", "2i", 0.3273, 0.6278, 0.5571], ["C", "2i", 0.3804, 0.6586, 0.9516], ["H", "2i", 0.0317, 0.2911, 0.8787], ["H", "2i", 0.1168, 0.3603, 0.1083], ["H", "2i", 0.1478, 0.1737, 0.0824], ["H", "2i", 0.1514, 0.8775, 0.0956], ["H", "2i", 0.2119, 0.7664, 0.3423], ["H", "2i", 0.2293, 0.5528, 0.4778], ["H", "2i", 0.2973, 0.9548, 0.4094], ["H", "2i", 0.3455, 0.6495, 0.15], ["H", "2i", 0.4029, 0.8637, 0.6216], ["H", "2i", 0.4737, 0.7732, 0.7859], ["H", "2i", 0.499, 0.8417, 0.3936], ["H", "2i", 0.506, 0.6309, 0.5554], ["H", "2i", 0.4776, 0.3949, 0.0433], ["O", "2i", 0.0038, 0.4949, 0.6949], ["O", "2i", 0.0612, 0.7924, 0.5695], ["O", "2i", 0.2094, 0.1921, 0.3106], ["O", "2i", 0.3823, 0.439, 0.7354], ["S", "2i", 0.2463, 0.546, 0.7038], ["Br", "2i", 0.2887, 0.0152, 0.8468]], "relaxed_in": "r²SCAN+rVV10", "starting_structure": "a measured one from the Crystallography Open Database"}, "ground_state": {"method": "r²SCAN+rVV10", "program": "dft", "energy_above_hull_meV_per_atom": 228, "band_gap_eV": 3.92, "magnetic_order": "none"}, "notes_on_the_results": {"notes": ["The valence bands are as high at the zone-boundary point k = (−0.5, 0.5, 0.5), to within 0.01 eV.", "The conduction bands are as low at Γ, to within 0.01 eV.", "Spin–orbit coupling doesn't change the gap in r²SCAN on this structure, and so is taken not to change HSE06's."]}, "run_times": {"this_property": ["HSE06 single point with band energies (58 atoms, 12 k-points, bands at 10 k-points): 20 s on 16 vCPUs (AMD EPYC).", "r²SCAN single point, 2 runs (58 atoms): 6 s (24 k-points) and 19 s (72 k-points) on 16 vCPUs.", "r²SCAN single point with band energies, 3 runs (58 atoms, 24 k-points): from 9 s (bands at 46 k-points) to 23 s (bands at 54 k-points) on 16 vCPUs, summing to 42 s.", "r²SCAN+SOC single point with band energies (58 atoms, 24 k-points, with a search for the band edges over many further k-points): 19 s on 16 vCPUs (AMD EPYC).", "Together these used 28 vCPU-minutes.", "Of these, the runs added for a study of the band edges with spin–orbit coupling (methods run: r²SCAN, r²SCAN+SOC) used 23 vCPU-minutes.", "A calculation may also rest on runs that weren't added for it."]}}